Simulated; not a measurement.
{"formula": "Sc2O2S", "space_group": "P6_3/mmc", "property": "point defect", "of": {"defect": "interstitial H"}, "method": {"name": "DD-RSH-CAM supercell at one k-point, with the atoms held where r²SCAN left them after a search in PBEsol, and corrected for its size", "program": "VASP 6.6.1, with our DFT code for the band gap and the permittivities, and pydefect 0.10.1 for the correction", "known_error": "Hydrogen's levels were 0.13 eV from measured ones on average in eight semiconductors, though in wide gaps it came out deep where a shallow state is also seen."}, "notes": ["Charges from +1 to −1 were calculated, in a supercell of 90 atoms whose images lie 10.6 Å apart. There, at one mean-value k-point, away from Γ, VASP relaxed eleven defect structures with PBEsol, and then, with r²SCAN, the best at each charge that the defect held. A relaxation stops, often at its first step in the second functional, once it is predicted to gain under 4 meV more in the first or 8 meV in the second, and that gain is counted. One that runs out of steps may have up to 50 meV left. The size correction (after Kumagai and Oba) uses a static permittivity of 15.2 to 19.6 by axis.", "Only its likeliest places were calculated, so a lower one may have been missed. Only the nearest neighbours are listed, so longer bonds may be left out.", "In our tests on nine oxides of Zn, Cd or main-group metals, DD-RSH-CAM's gap was always wider than the measured one, by 0.7 eV on average. So this gap may be too wide, and levels may lie nearer one edge or both than is given.", "The remaining notes are on the crystal's structure and ground state.", "The gap in r²SCAN is typically 20 to 30% too narrow, by our tests."], "structure": {"cell": {"a": 3.528, "c": 12.543}, "sites": [["Sc", "4f", "1/3", "2/3", 0.1065], ["O", "4f", "1/3", "2/3", 0.5652], ["S", "2b", 0, 0, 0.25]], "relaxed_in": "r²SCAN", "starting_structure": "a measured one from the Crystallography Open Database"}, "values": {"host_band_gap_eV": 3.8, "stable_charges": [1, -1], "transition_levels": [{"charges": "+1/-1", "above_valence_band_eV": 2.21, "below_conduction_band_eV": 1.6}]}, "ground_state": {"method": "r²SCAN", "program": "our DFT code", "energy_above_hull_meV_per_atom": 0, "magnetic_order": "none"}, "notes_on_the_results": {"notes": ["VASP then ran DD-RSH-CAM on three of the defect's structures and on the perfect cell, with the atoms held. Those are the states that were stable in r²SCAN or might become so, and the hybrid hasn't tested any other charge. The valence-band top is the perfect cell's highest level, moved by r²SCAN's step from its k-point to the true top, and the gap of 3.8 eV is DD-RSH-CAM's by our DFT code. DD-RSH-CAM's share of exact exchange falls from 100% at short range to 17% at long range, which is the inverse of the crystal's electronic permittivity, and is half way between at 0.3 Å.", "As the Fermi level rises through the gap, the defect's charge goes from +1 to −1. (+1/−1) lies 2.21 eV above the valence-band top and 1.60 eV below the conduction-band bottom. It takes more than one electron at once (negative U), and there the charge 0 lies 1.31 eV higher.", "Counting from the valence-band top, the study from r²SCAN's energies, in HSE06's gap of 3.2 eV, has (+1/−1) at 1.69 eV. That puts (+1/−1) 1.50 eV below HSE06's conduction-band bottom.", "At a charge of +1, it has 1 O at 0.99 Å. At a charge of −1, it has 3 Sc at 2.03 Å and 3 O at 2.21 Å."]}, "run_times": {"this_property": ["Our DFT code, r²SCAN DFPT permittivity and Born charges with their ground state (10 atoms, 98 k-points, further k-points of its own for the field's response): 33 s on 4 vCPUs (AMD EPYC).", "Our DFT code, RPA@r²SCAN dielectric matrix at one q-point with its ground state (10 atoms, 9 k-points, 1,214 empty bands, 150 eV screening cutoff): 13 s on 16 vCPUs (AMD EPYC).", "Our DFT code, DD-RSH-CAM single point (10 atoms, 98 k-points): 21 s on 16 vCPUs (AMD EPYC).", "Our DFT code, DD-RSH-CAM's screened stand-in single point with band energies (10 atoms, 98 k-points, bands at 1 k-point): 34 s on 16 vCPUs (AMD EPYC).", "Our DFT code, r²SCAN single point (10 atoms, 98 k-points): 7 s on 4 vCPUs (AMD EPYC).", "Our DFT code, HSE06 single point with band energies (10 atoms, 98 k-points, bands at 1 k-point): 37 s on 16 vCPUs (AMD EPYC).", "Our DFT code, r²SCAN single point with band energies (10 atoms, 192 k-points, bands at 4 k-points): 7 s on 4 vCPUs (AMD EPYC).", "Our DFT code, r²SCAN DFPT Γ-point phonons, permittivity and Born charges with their ground state (10 atoms, 98 k-points, further k-points of its own for the field's response): 21 s on 16 vCPUs (AMD EPYC).", "pydefect, finite-size charge corrections, 19 runs: 2 to 3 s each on 4 vCPUs, summing to 39 s.", "Its runs, timed or not, include those on the perfect crystal, and the semilocal search for the defect's structures."]}}